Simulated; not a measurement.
{"formula": "Ba2ZrO4", "space_group": "I4/mmm", "property": "point defect", "of": {"defect": "interstitial Zr"}, "method": {"name": "DD-RSH-CAM supercell at one k-point, with the atoms held where r²SCAN left them after a search in PBEsol, and corrected for its size", "program": "VASP 6.6.1, with our DFT code for the band gap and the permittivities, and pydefect 0.10.1 for the correction", "known_error": "This sort of defect wasn't checked systematically, but donors' levels deeper than 0.1 eV were 0.4 eV from measured ones on average, and anion vacancies' 0.2 eV."}, "notes": ["Charges from +4 to +2 were calculated, in a supercell of 63 atoms whose images lie 11.2 Å apart. There, at one mean-value k-point, away from Γ, VASP relaxed six defect structures with PBEsol, and then, with r²SCAN, the best at each charge that the defect held. A relaxation stops, often at its first step in the second functional, once it is predicted to gain under 4 meV more in the first or 8 meV in the second, and that gain is counted. One that runs out of steps may have up to 50 meV left. The size correction (after Kumagai and Oba) uses a static permittivity of 20 to 44 by axis.", "VASP then ran DD-RSH-CAM on four of the defect's structures and on the perfect cell, with the atoms held. Those are the states that were stable in r²SCAN or might become so, and the hybrid hasn't tested any other charge. The valence-band top is the perfect cell's highest level, moved by r²SCAN's step from its k-point to the true top, and the gap of 5.9 eV is DD-RSH-CAM's by our DFT code. DD-RSH-CAM's share of exact exchange falls from 100% at short range to 24% at long range, which is the inverse of the crystal's electronic permittivity, and is half way between at 0.3 Å. Where a band edge is made of d levels whose shell isn't full, DD-RSH-CAM's gap can be far too wide: by 1 to 3 eV in the monoxides from MnO to NiO (Liu et al., 2020, J. Phys.: Condens. Matter 32, 015502). In our tests it is 0.7 eV too wide in TiO₂, whose shell is empty, and in LiCoO₂, whose cobalt has no moment, it is 6.5 eV where HSE06 gives 4.2.", "Where Zr has a partly filled d or f shell, its levels are less sure, since its structures and spins are r²SCAN's, and a hybrid too can misplace such a shell.", "Only its likeliest places were calculated, so a lower one may have been missed. Only the nearest neighbours are listed, so longer bonds may be left out.", "The remaining notes are on the crystal's structure and ground state.", "The gap in r²SCAN is typically 20 to 30% too narrow, by our tests."], "caution": "Some of these results are doubtful; see the notes after them.", "values": {"host_band_gap_eV": 5.94, "stable_charges": null, "transition_levels": [{"charges": "+4/+2", "above_valence_band_eV": 4.8, "below_conduction_band_eV": 1.13}, {"charges": "+2/+1", "above_valence_band_eV": null, "below_conduction_band_eV": null}, {"charges": "+1/0", "above_valence_band_eV": null, "below_conduction_band_eV": null}]}, "structure": {"cell": {"a": 4.196, "c": 13.474}, "sites": [["Ba", "4e", 0, 0, 0.3527], ["Zr", "2a", 0, 0, 0], ["O", "4c", 0, 0.5, 0], ["O", "4e", 0, 0, 0.1572]], "relaxed_in": "r²SCAN", "starting_structure": "a calculated one from the Materials Project"}, "ground_state": {"method": "r²SCAN", "program": "our DFT code", "energy_above_hull_meV_per_atom": 0, "magnetic_order": "none"}, "notes_on_the_results": {"notes": ["As the Fermi level rises through the gap, the defect's charge seems to go from +4 to +2, then +1, then 0. (+4/+2) lies 4.80 eV above the valence-band top and 1.13 eV below the conduction-band bottom. It takes more than one electron at once (negative U), and there the charge +3 lies 0.21 eV higher. (+2/+1) isn't settled: at a charge of +1, its electron might trap itself in so polar a crystal, and no distortion that would trap it was calculated. (+1/0) isn't settled: at a charge of +1, its electron might trap itself in so polar a crystal, and no distortion that would trap it was calculated. It isn't known whether the defect can turn negative.", "Counting from the valence-band top, the study from r²SCAN's energies, in HSE06's gap of 4.6 eV, has (+4/+3) at 3.92 eV; (+3/+2) unsettled at 4.12 eV; (+2/+1) not settled; (+1/0) not settled. That puts (+4/+3) 0.68 eV below HSE06's conduction-band bottom. That study's energy at a charge of +3 isn't plain r²SCAN's, whose self-interaction tends to spread a carrier. The trapped electron's energy is taken from its orbital, as calculated in the same structure without that carrier. Not all of that study's levels are settled.", "At a charge of +4, it has 5 O at 1.99 to 2.38 Å. At a charge of +2, it has 4 O at 2.06 to 2.17 Å, and one Ba atom has moved 1.7 Å away from it.", "At a charge of +3, DD-RSH-CAM leaves a force of 0.9 eV/Å, net of any in the perfect cell, on an atom of a localised state that misses being stable by 0.21 eV, so that state might gain up to some tenths of an eV by relaxing. With self-interaction taken out, the study in r²SCAN traps an electron 0.68 eV from the conduction-band bottom, at a charge of +3. Methods can differ by half an eV or more on such a carrier, even on one structure."]}, "run_times": {"this_property": ["Our DFT code, r²SCAN DFPT permittivity and Born charges with their ground state (7 atoms, 72 k-points, 72-point k-mesh for the density and further k-points of its own for the field's response): 15 s on 4 vCPUs (Intel Xeon 6975P-C).", "Our DFT code, RPA@r²SCAN dielectric matrix at one q-point with its ground state (7 atoms, 9 k-points, 1,065 empty bands, 150 eV screening cutoff): 7 s on 16 vCPUs (AMD EPYC).", "Our DFT code, DD-RSH-CAM single point (7 atoms, 75 k-points): 11 s on 16 vCPUs (AMD EPYC).", "Our DFT code, DD-RSH-CAM's screened stand-in single point with band energies (7 atoms, 75 k-points, bands at 3 k-points): 28 s on 16 vCPUs (AMD EPYC).", "Our DFT code, r²SCAN single point (7 atoms, 72 k-points): 6 s on 4 vCPUs (AMD EPYC).", "Our DFT code, HSE06 single point with band energies (7 atoms, 75 k-points, bands at 3 k-points): 19 s on 16 vCPUs (AMD EPYC).", "Our DFT code, r²SCAN single point with band energies (7 atoms, 147 k-points, bands at 4 k-points): 6 s on 4 vCPUs (AMD EPYC).", "Our DFT code, r²SCAN DFPT Γ-point phonons, permittivity and Born charges with their ground state (7 atoms, 72 k-points, 72-point k-mesh for the density and further k-points of its own for the field's response): 48 s on 4 vCPUs (Intel Xeon Platinum 8259CL).", "pydefect, finite-size charge corrections, 18 runs: 2 to 5 s each on 4 vCPUs, summing to 49 s.", "Its runs, timed or not, include those on the perfect crystal, and the semilocal search for the defect's structures."]}}